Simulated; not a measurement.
{"formula": "CdIn2O4", "space_group": "Fd-3m", "property": "an insulator's gap by self-consistent GW, the same whatever the starting functional", "method": {"name": "QSGW, starting from the crystal as relaxed in r²SCAN", "program": "VASP 6.6.1; our DFT code", "as_run": ["QSGW, by VASP on top of our DFT code's G₀W₀, on the structure that r²SCAN relaxed in our DFT code, without spin–orbit coupling or phonons. Starting from HSE06, the levels and orbitals are iterated in both G and the screening."], "by_quantity": ["band gap, least direct gap: QSGW"], "in_general": "Quasiparticle self-consistent GW iterates the levels and orbitals until they reproduce themselves, so it doesn't depend on the starting functional. Its screening lacks the attraction between electrons and holes and is too weak, so its gaps were 0.55 eV wider than measured ones on average over 154 crystals (Großmann and colleagues, 2025). Spin–orbit coupling and phonons, which both narrow gaps, are left out. Our DFT code calculates the first step and VASP the further cycles. Our own scripts extrapolate the first step in plane waves and k-points, add the cycles' change, corrected for their coarse mesh, and interpolate onto denser bands.", "caveats": ["It is calculated as a normal spinel, with all the Cd on the tetrahedral sites. Real samples can be partly inverted."]}, "notes": ["QSGW, by VASP on top of our DFT code's G₀W₀, on the structure that r²SCAN relaxed in our DFT code, without spin–orbit coupling or phonons. Starting from HSE06, the levels and orbitals are iterated in both G and the screening."], "structure": {"origin_choice": 2, "cell": {"a": 9.201}, "sites": [["Cd", "8a", 0.125, 0.125, 0.125], ["In", "16d", 0.5, 0.5, 0.5], ["O", "32e", 0.2631, 0.2631, 0.2631]], "relaxed_in": "r²SCAN", "starting_structure": "a measured one from the Crystallography Open Database"}, "values": {"band_gap_by_QSGW_in_eV": 4.12, "least_direct_gap_by_QSGW_in_eV": 4.2}, "notes_on_the_results": {"notes": ["Band gap by QSGW: 4.12 eV, indirect, from L to Γ. The least direct gap is 4.20 eV, at Γ.", "Between the two edge states HSE06 gives a gap of 2.53 eV, one step of GW from it gives 3.26 and QSGW gives 4.12.", "Spin–orbit coupling changes r²SCAN's gap by under 0.02 eV, which isn't included."], "on_the_method": {"caveats": ["The numerical error is about ±0.16 eV, its largest part from interpolating between the mesh's k-points."], "uncertainty_of_the_calculation": {"band gap": "0.16 eV"}}}, "run_times": {"this_calculation": ["Our DFT code, G₀W₀@HSE06 quasiparticle energies with their ground state, 2 runs (14 atoms, 512 bands, 100 eV screening cutoff): 29 s (16 k-points) and 35 s (3×3×3 k-mesh) on 4 vCPUs (AMD EPYC).", "Our DFT code, G₀W₀@r²SCAN quasiparticle energies with their ground state, 4 runs (14 atoms, 4 k-points): from 6 s (512 bands, 100 eV screening cutoff) to 39 s (1,940 bands, 260 eV screening cutoff) on 4 vCPUs (AMD EPYC), summing to 71 s.", "Our DFT code, r²SCAN single point with band energies (14 atoms, 4×4×4 k-mesh, bands at 4 k-points): 5 s on 4 vCPUs (Intel Xeon 6975P-C).", "Our DFT code, r²SCAN+SOC single point with band energies (14 atoms, 4×4×4 k-mesh, with a search for the band edges over many further k-points): 12 s on 16 vCPUs (Intel Xeon)."]}}